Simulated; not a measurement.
{"formula": "SbO(PO4)", "space_group": "C2/c", "property": "electric field gradients and quadrupole couplings", "method": {"name": "r²SCAN", "program": "dft", "known_error": "In our tests on 74 crystals, 83 quadrupole couplings of various elements lay typically 10% from the measured ones, and within 25% four times in five, though small ones can be far off."}, "notes": ["The gradients are for atoms at rest. Vzz is the tensor's principal value of largest size. A coupling is the size of eQVzz/h, for the isotope's tabulated quadrupole moment Q (Stone, IAEA, INDC(NDS)-0833, 2021). A site's number counts its element's sites in the structure's order.", "Spin–orbit coupling is left out, which can move the gradients at and beside Sb. In our tests it moved some heavy elements' by next to nothing, and Bi's in Bi₂Se₃ by over half.", "The remaining notes are on the crystal's structure and ground state.", "The gap in r²SCAN is typically 20 to 30% too narrow, by our tests."], "caution": "The crystal's structure or ground state is in some doubt; see the notes after the results.", "structure": {"cell": {"a": 6.793, "b": 8.09, "c": 7.059, "beta": 115.98}, "sites": [["Sb", "4a", 0, 0, 0], ["P", "4e", 0, 0.3322, 0.25], ["O", "4e", 0, 0.9097, 0.25], ["O", "8f", 0.0904, 0.2233, 0.1272], ["O", "8f", 0.1837, 0.4424, 0.4034]], "relaxed_in": "r²SCAN", "starting_structure": "a measured one from the Crystallography Open Database"}, "values": {"sites": {"Sb": {"Vzz_1e21_V_per_m2": -19.4, "asymmetry": 0.43, "Vzz_axis": "towards a neighbouring O", "isotope": "121Sb", "quadrupole_coupling_size_MHz": 254, "highest_NQR_line_MHz": 73.8}, "P": {"Vzz_1e21_V_per_m2": 1.08, "asymmetry": 0.06}, "O1": {"Vzz_1e21_V_per_m2": 14.6, "asymmetry": 0.53, "isotope": "17O", "quadrupole_coupling_size_MHz": 9.05, "highest_NQR_line_MHz": 2.59}, "O2": {"Vzz_1e21_V_per_m2": 12.1, "asymmetry": 0.39, "isotope": "17O", "quadrupole_coupling_size_MHz": 7.49, "highest_NQR_line_MHz": 2.18}, "O3": {"Vzz_1e21_V_per_m2": 12.7, "asymmetry": 0.25, "isotope": "17O", "quadrupole_coupling_size_MHz": 7.89, "highest_NQR_line_MHz": 2.34}}}, "ground_state": {"method": "r²SCAN", "program": "dft", "energy_above_hull_meV_per_atom": 0, "magnetic_order": "none"}, "notes_on_the_results": {"notes": ["By Löwdin's projections, Sb's p orbital along the axis of Vzz holds 0.57 electrons, and the two across it 0.55 each on average. These counts move charge from anions to cations, so they compare only between sites with like neighbours, and to about 0.03 electron. So small an imbalance says little about the gradient.", "The remaining notes are on the crystal's structure and ground state.", "Learned potentials relaxed some other structures of this formula and put them higher, and DFT didn't calculate them, so one may still be lower."]}, "run_times": {"this_property": ["r²SCAN single point with electric field gradients (14 atoms, 245 k-points): 4 s on 16 vCPUs (AMD EPYC).", "r²SCAN single point (14 atoms, 245 k-points): 6 s on 16 vCPUs (AMD EPYC).", "Together these used 2.7 vCPU-minutes."]}}